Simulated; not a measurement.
{"formula": "Sb4S5Cl2", "space_group": "Pnma", "property": "Bader charges", "method": {"name": "r²SCAN+rVV10, with Bader's analysis of the density", "program": "our DFT code", "known_error": "In our tests on over 100 crystals, our DFT code's and VASP's mean charges of an element differed by 0.01 e in the median, and by about 0.3 e at most, in perchlorates, where our DFT code's match a calculation with all the electrons."}, "notes": ["Sites are numbered by element in the order of the structure's list, and are given only where an element's atoms differ by 0.05 e or more.", "A Bader charge is not an oxidation state: in a salt it's usually smaller, and in an alloy it also counts how the atoms share the space.", "Our own script averages the atoms' charges, and gives any maximum of the density on a bond between two like atoms of a non-metal or metalloid to those atoms.", "The values leave out spin–orbit coupling.", "The remaining notes are on the crystal's structure and ground state.", "The gap in r²SCAN+rVV10 is typically 20 to 30% too narrow, by our tests."], "structure": {"cell": {"a": 10.712, "b": 9.508, "c": 11.179}, "sites": [["Sb", "4c", 0.0479, 0.25, 0.0559], ["Sb", "4c", 0.4513, 0.25, 0.0081], ["Sb", "8d", 0.2244, 0.0367, 0.6744], ["S", "4c", 0.1809, 0.25, 0.5365], ["S", "8d", 0.0111, 0.5559, 0.6537], ["S", "8d", 0.1788, 0.0504, 0.9889], ["Cl", "4c", 0.222, 0.25, 0.24], ["Cl", "4c", 0.4831, 0.25, 0.6652]], "relaxed_in": "r²SCAN+rVV10", "starting_structure": "a measured one from the Crystallography Open Database"}, "values": {"mean_charges_e": {"Sb": 1.33, "S": -0.81, "Cl": -0.65}, "charges_of_unlike_sites_e": {"Sb1": 1.41, "Sb2": 1.3, "Sb3": 1.31}, "mean_basin_volumes_Å3": {"Sb": 23.8, "S": 27.2, "Cl": 26.8}}, "ground_state": {"method": "r²SCAN+rVV10", "program": "our DFT code", "energy_above_hull_meV_per_atom": 0, "magnetic_order": "none"}, "run_times": {"this_property": ["Our DFT code, r²SCAN+rVV10 single point with Bader charges (44 atoms, 36 k-points): 42 s on 16 vCPUs (AMD EPYC)."]}}